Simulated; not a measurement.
{"formula": "La3CuGeSe7", "space_group": "P6_3", "property": "relaxed structure and ground state", "method": {"name": "PBE0", "program": "dft", "in_general": "The crystal is relaxed with density functional theory in a plane-wave PAW code, using PBE0, a hybrid functional with a quarter of exact exchange, with spin. DFT starts from a learned potential's guess (PET-MAD or PET-OMat) where that lies near the starting structure, and from the starting structure too where the guess goes far. A few collinear magnetic orders are tried wherever a moment survives, and the relaxation keeps the starting symmetry unless such an order lowers it. All this is at 0 K, for perfectly ordered crystals, without zero-point energy, spin–orbit coupling, a Hubbard U or long-range dispersion forces. Here r²SCAN relaxes each crystal first and searches its magnetic orders. PBE0 then relaxes it again on a coarser k-mesh, and its energy is corrected to the usual mesh by the change that r²SCAN shows between the two. In HSE06, where we tested it, that leaves an error of about 2 meV per atom in an insulator, and up to 20 in a metal. Where both functionals give a crystal no moments and a gap of over 0.15 eV, and r²SCAN shows that the coarser mesh displaces its structure, that is corrected in the same way.", "caveats": ["Here k is in the reciprocal axes of the conventional cell. PBE0 is meant for wide gaps. In our tests, those that it put under 5 eV were 0.5 eV too wide on average, though ZnO's and AgCl's were a little too narrow."]}, "values": {"volume_Å3_per_atom": 25.8, "density_g_per_cm3": 5.93, "formation_energy_eV_per_atom": -1.644, "band_gap_eV": 2.9, "least_direct_gap_eV": 2.97, "magnetic_order": "none"}, "structure": {"cell": {"a": 10.77, "c": 6.164}, "sites": [["La", "6c", 0.1275, 0.3552, 0], ["Cu", "2a", 0, 0, 0.0277], ["Ge", "2b", "1/3", "2/3", 0.4148], ["Se", "2b", "1/3", "2/3", 0.7918], ["Se", "6c", 0.0908, 0.253, 0.5162], ["Se", "6c", 0.1034, 0.5832, 0.2618]], "relaxed_in": "PBE0", "starting_structure": "a measured one from the Crystallography Open Database", "before_relaxation": {"space_group": "P6_3", "cell": {"a": 10.725, "c": 6.133}, "sites": [["La", "6c", 0.1296, 0.3563, 0], ["Cu", "2a", 0, 0, 0.0308], ["Ge", "2b", "1/3", "2/3", 0.4151], ["Se", "2b", "1/3", "2/3", 0.794], ["Se", "6c", 0.0925, 0.2543, 0.5158], ["Se", "6c", 0.1014, 0.5807, 0.2646]]}}, "measured": ["Measured at an unlisted temperature: a = 10.725 Å and c = 6.133 Å (Journal of Alloys and Compounds 335, 5, 2002; COD 1531982). The relaxed volume is 1.4% larger. In the measured cell, the relaxed fractional coordinates put every atom within 0.03 Å of its measured place."], "notes_on_the_results": {"notes": ["Relaxed La₃CuGeSe₇: space group P6_3, 24 atoms in the primitive cell, 25.80 Å³ per atom, 5.93 g/cm³", "Neighbours: La has 8 Se at 2.99 to 3.33 Å and 1 Cu at 3.36 Å. Cu has 3 Se at 2.39 Å, 2 Cu at 3.08 Å and 3 La at 3.36 Å [CuSe₃ trigonal plane]. Ge has 4 Se (1 at 2.32 and 3 at 2.37 Å) [GeSe₄ tetrahedron, angles 105 to 113°]. Se1 has 1 Ge at 2.32 Å and 3 La at 3.22 Å. Se2 has 1 Cu at 2.39 Å and 4 La at 2.99 to 3.33 Å. Se3 has 1 Ge at 2.37 Å and 3 La (1 at 3.06, 1 at 3.15 and 1 at 3.23 Å). The shortest La–Ge distance is 3.91 Å.", "Formation energy: −1.644 eV per atom, from double hcp La (space group P6_3/mmc), fcc Cu (space group Fm-3m), Ge (space group Fd-3m) and trigonal Se (space group P3_121).", "Magnetism: no moments.", "r²SCAN had relaxed the crystal to 25.97 Å³ per atom.", "Band gap (PBE0): 2.90 eV, indirect, from a point near k = (0, 0, 0.14) to a point near k = (0, 0, 0.35). At their nearest, the two edges' k-points lie 0.22 Å⁻¹ apart. The least direct gap is 2.97 eV, at a point near k = (0, 0, 0.33). On this structure r²SCAN's gap is 1.61 eV, and its least direct gap is 1.65 eV. Here k is in the reciprocal axes of the conventional cell. PBE0 is meant for wide gaps. In our tests, those that it put under 5 eV were 0.5 eV too wide on average, though ZnO's and AgCl's were a little too narrow."]}, "run_times": {"this_calculation": ["The learned potential PET-MAD, first guess at the structure, which DFT may not use (24 atoms): 16 s on 4 vCPUs (Intel Xeon).", "r²SCAN single point, 2 runs (24 atoms): 14 s (96 k-points) and 29 s (36 k-points, spin-polarised) on 16 vCPUs.", "r²SCAN single point, 2 runs (24 atoms): 38 s (12 k-points) and 51 s (96 k-points) on 4 vCPUs.", "r²SCAN relaxation (24 atoms, 36 k-points, 5 steps): 17 s on 16 vCPUs (AMD EPYC 9R45).", "PBE0 relaxation (24 atoms, 12 k-points, 5 steps): 2.0 min on 16 vCPUs (AMD EPYC).", "r²SCAN single point with band energies, 2 runs (24 atoms, 36 k-points): 17 s (bands at 18 k-points) and 58 s (bands at 38 k-points) on 16 vCPUs (AMD EPYC).", "PBE0 single point with band energies (24 atoms, 36 k-points, bands at 5 k-points): 2.9 min on 32 vCPUs (AMD EPYC).", "Together these used 2.8 vCPU-hours."]}}